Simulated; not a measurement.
{"formula": "Cu2CdGeTeS3", "space_group": "Cm", "property": "point defect", "of": {"defect": "F on Te's site"}, "method": {"name": "HSE06 supercell at one k-point, with the atoms held where r²SCAN left them after a search in PBEsol, and corrected for its size", "program": "VASP 6.6.1, with our DFT code for the band gap and the permittivities, and pydefect 0.10.1 for the correction"}, "notes": ["Only the nearest neighbours are listed, so longer bonds may be left out.", "The remaining notes are on the crystal's structure and ground state.", "r²SCAN puts Cu's and Ag's filled d levels too high, so such a compound's gap is typically 0.6 to 1.1 eV too narrow, and can close."], "caution": "Some of these results are doubtful; see the notes after them.", "structure": {"cell": {"a": 8.033, "b": 7.992, "c": 6.672, "beta": 125.58}, "sites": [["Cu", "4b", 0, 0.2234, 0], ["Cd", "2a", 0.4881, 0, 0.4547], ["Ge", "2a", 0.9656, 0, 0.4669], ["Te", "2a", 0.3575, 0, 0.7596], ["S", "2a", 0.8784, 0, 0.7346], ["S", "4b", 0.3474, 0.2754, 0.2073]], "relaxed_in": "r²SCAN", "starting_structure": "a calculated one from the Open Quantum Materials Database"}, "values": {"host_band_gap_eV": 1.2, "stable_charges": [1, -1], "transition_levels": [{"charges": "+1/-1", "above_valence_band_eV": 0.91, "below_conduction_band_eV": 0.29}]}, "ground_state": {"method": "r²SCAN", "program": "our DFT code", "energy_above_hull_meV_per_atom": 41, "magnetic_order": "none"}, "notes_on_the_results": {"notes": ["Charges from +1 to −1 were calculated, in a supercell of 48 atoms whose images lie 10.4 Å apart. There, at one mean-value k-point, away from Γ, VASP relaxed eleven defect structures with PBEsol, and then, with r²SCAN, the best at each charge that the defect held. A relaxation stops, often at its first step in the second functional, once it is predicted to gain under 4 meV more in the first or 8 meV in the second, and that gain is counted. One that runs out of steps may have up to 50 meV left. The size correction (after Kumagai and Oba) uses a static permittivity of 11.2 to 11.7 by axis, from our DFT code's perturbation theory with r²SCAN. That functional gives this crystal a direct gap of only 0.50 eV, so the permittivity is a rough one, from a coarse k-mesh that avoids the points of high symmetry.", "VASP then ran HSE06 on two of the defect's structures and on the perfect cell, with the atoms held. Those are the states that were stable in r²SCAN or might become so, and the hybrid hasn't tested any other charge. The valence-band top is the perfect cell's highest level, moved by r²SCAN's step from its k-point to the true top, and the gap of 1.2 eV is HSE06's by our DFT code. These values leave out spin–orbit coupling, which hardly changes the ground state's gap.", "As the Fermi level rises through the gap, the defect's charge goes from +1 to −1. (+1/−1) lies 0.91 eV above the valence-band top and 0.29 eV below the conduction-band bottom. It takes more than one electron at once (negative U), and there the charge 0 lies 0.28 eV higher by a hydrogen-like estimate.", "Counting from the valence-band top, the study from r²SCAN's energies, in the same gap, has (+1/−1) at 0.81 eV.", "At a charge of +1, it has 1 Ge at 1.82 Å and 1 Cd at 2.58 Å, where Te had 1 Ge at 2.56 Å, 2 Cu at 2.58 Å and 1 Cd at 2.78 Å (of which 2 Cu are now 3.56 to 3.60 Å away), and lies 1.0 Å off the site. At a charge of −1, it has 1 Cd at 2.20 Å and 2 Cu at 2.31 to 2.35 Å, where Te had 1 Ge at 2.56 Å, 2 Cu at 2.58 Å and 1 Cd at 2.78 Å (of which 1 Ge is now 2.92 Å away), and lies 0.7 Å off the site."], "on_the_method": {"known_error": "Twenty donors' levels were 0.13 eV from measured ones on average, but the eight deeper than 0.1 eV were 0.3 off and the worst 1.2."}}, "run_times": {"this_property": ["Our DFT code, r²SCAN single point (8 atoms, 60 k-points): 6 s on 4 vCPUs (AMD EPYC).", "Our DFT code, HSE06 single point with band energies (8 atoms, 80 k-points, bands at 1 k-point): 44 s on 16 vCPUs (AMD EPYC).", "Our DFT code, r²SCAN single point with band energies (8 atoms, 5×5×5 k-mesh, bands at 4 k-points): 11 s on 4 vCPUs (AMD EPYC).", "Our DFT code, r²SCAN DFPT permittivity and Born charges with their ground state (8 atoms, 48 k-points): 69 s on 16 vCPUs (AMD EPYC).", "Our DFT code, r²SCAN DFPT Γ-point phonons with their ground state (8 atoms, 48 k-points): 9.9 min on 16 vCPUs (AMD EPYC).", "pydefect, finite-size charge corrections, 13 runs: 1 to 3 s each on 4 vCPUs, summing to 30 s.", "Its runs, timed or not, include those on the perfect crystal, and the semilocal search for the defect's structures."]}}